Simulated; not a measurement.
{"material": "amorphous SiO₂/largely crystalline HfO₂ with an oxide layer of 75% Po and 25% Ta", "family": "dipole layers between amorphous silica and largely crystalline hafnia", "design": {"dopant": "Po", "codopant": "Ta", "share": 25}, "added_cations_1e14_per_cm2": {"Po": 5.44, "Ta": 1.81}, "method": "Learned potentials made this structure. NEP89 quenched the two films, and PET-MAD relaxed them, and then, with every mass set to 25 u, melted the middle of the stack at 5000 K, held it at 3200 K for 4.5 ps, cooled it to 1400 K in 9 ps and then to 100 K, and relaxed it. r²SCAN at 500 eV (PAW, Γ point, dipole correction) then relaxed it for up to 12 steps, towards 0.12 eV/Å. Atoms tagged 0 stayed where the potentials put them, and those tagged 2 moved as one body. The undoped stacks' and crystalline oxides' values were calculated beforehand in the DFT code, with the same PAW files. A threshold shift is the vacuum step of a blank, which is the same stack with a layer of HfO₂, less this stack's.", "check_against_measurements": "This method missed its check: for six elements, differences between mean shifts were 0.32 V off, where 0.25 was allowed and predicting no change gives 0.44. That supports a large change's direction, and not its size. The other quantities are unchecked. No measured shift was compared for Po.", "limits": "There is no silicon channel, gate metal or fixed charge, and the layer was put at the interface by hand. The potentials have no explicit long-range electrostatics. PET-MAD's energies favour large dipoles more than r²SCAN's do, so it probably exaggerates differences between layers. The slab's free faces can set its gap. The melt's height is fixed by an assumed volume for each oxide, which the added thickness mostly repeats.", "note": "This is one small glass. Its step scatters from glass to glass by 0.6 to 1.2 V, depending on the layer, so only the mean of many is a prediction. A state's shares are as the DFT code divides it among the atoms, and another division would give other shares.", "zero_of_the_shifts": "The blank only adds HfO₂ to HfO₂, which should shift nothing, yet its vacuum step lies 0.26 ± 0.05 V from that of the stack with no layer, for an unknown cause. So the zero of these shifts is unsure by about that much, and those from the blank were mostly more negative than the measured ones.", "threshold_shift_of_all_cells_V": {"mean": -0.857, "standard_error": 0.063, "cells": 126, "mean_from_the_stack_with_no_layer": -0.587}, "r2SCAN": {"vacuum_step_hafnia_less_silica_eV": -0.425, "slab_gap_eV": 2.512, "highest_filled_state_shares": {"O": 0.94, "Si": 0.0, "Hf": 0.06, "Po": 0.01, "Ta": 0.0}, "lowest_empty_state_shares": {"O": 0.45, "Si": 0.02, "Hf": 0.02, "Po": 0.48, "Ta": 0.02}, "threshold_shift_V": -0.944, "largest_force_left_eV_per_angstrom": 0.582, "dopants": {"Po": {"effective_coordination_number": 3.79, "oxygen_bond_angstrom": 2.084, "share_of_its_oxygens_on_Si": 0.44, "share_of_its_oxygens_on_Hf": 0.52}, "Ta": {"effective_coordination_number": 4.59, "oxygen_bond_angstrom": 1.921, "share_of_its_oxygens_on_Si": 0.5, "share_of_its_oxygens_on_Hf": 0.4}}, "Si_O_Si_bridges": 39, "oxygens_on_one_Si": 18, "O_O_bonds": 0}, "structure_from_the_learned_potentials": {"cell_angstrom": [10.5, 10.5, 30.0], "elements": "O O Si O O O O Si Si O O Si O O O Si O O Si Si Si O O Si O O O Si O O Si Si O O O O O Si Si O O O Si Si O O Si O O Si O O O O O O O O O Si O Si Si O O O O Si Si O O Si Hf O O O Hf Hf O O O Hf O Hf O Hf Hf O O Hf Hf O O O O Hf O O O O Hf Hf O Hf Hf O O O O O O O O O Hf Hf Hf Hf O O O O O Hf O O Hf O O O O Hf O O O Hf Hf O O O Hf O O O Po O O O O O Po O Po O O O O O O Po O O Po O O Ta O Po Ta", "tags": "1000101110101100011011011111001100111011010100010001010111100101000010001122121211112122222221222112121221121122111212221221111111121222112212211111111111111111111111111", "positions_angstrom": [[9.39, 2.163, 11.112], [0.514, 7.755, 8.277], [7.578, 5.099, 6.316], [5.448, 2.96, 7.67], [4.181, 3.631, 12.729], [6.96, 9.418, 6.099], [9.615, 4.488, 12.135], [7.847, 2.145, 11.74], [2.55, 0.634, 9.641], [1.35, 4.02, 5.731], [0.838, 9.72, 13.455], [0.034, 3.964, 6.716], [1.237, 1.613, 9.691], [3.954, 9.387, 13.01], [3.249, 5.728, 5.962], [6.077, 6.374, 8.569], [7.47, 6.648, 5.742], [9.862, 6.416, 9.962], [10.284, 1.129, 10.246], [3.808, 7.034, 6.726], [4.382, 2.286, 13.567], [7.036, 3.547, 11.544], [5.039, 7.69, 5.897], [3.9, 8.789, 14.49], [9.624, 8.292, 12.221], [8.009, 1.707, 13.288], [7.134, 1.043, 10.851], [8.053, 8.119, 11.916], [6.71, 7.757, 8.003], [0.316, 5.029, 7.907], [6.679, 10.264, 10.015], [0.955, 9.23, 15.028], [4.504, 6.445, 8.1], [2.979, 3.756, 7.803], [0.118, 10.286, 11.036], [2.887, 0.336, 11.196], [1.354, 5.918, 12.415], [4.164, 3.02, 8.627], [0.438, 4.733, 13.002], [4.463, 9.599, 15.739], [4.05, 3.232, 5.479], [1.928, 6.07, 9.762], [5.555, 2.891, 6.064], [0.492, 9.071, 12.005], [9.461, 0.794, 8.91], [3.743, 1.508, 9.035], [9.966, 0.881, 7.38], [5.197, 9.874, 10.595], [0.534, 10.145, 7.068], [2.902, 4.169, 6.211], [2.411, 9.718, 8.807], [7.602, 9.012, 10.592], [6.595, 4.036, 5.551], [6.151, 5.954, 10.117], [0.008, 2.388, 7.104], [2.348, 8.332, 14.903], [7.935, 6.516, 11.749], [6.007, 5.531, 13.061], [1.718, 8.186, 11.399], [0.559, 6.25, 8.918], [9.084, 4.483, 6.15], [4.307, 10.417, 11.836], [1.488, 8.949, 7.721], [4.508, 3.821, 9.993], [8.576, 0.774, 6.57], [6.12, 1.372, 5.888], [6.996, 5.216, 7.851], [7.029, 0.372, 6.825], [2.206, 6.632, 11.263], [2.605, 8.134, 6.835], [6.599, 0.377, 8.449], [6.583, 7.89, 6.378], [9.931, 4.511, 16.304], [2.949, 8.958, 20.922], [6.437, 5.524, 24.513], [1.518, 0.276, 22.707], [3.945, 3.648, 20.308], [2.629, 9.023, 22.989], [3.112, 1.327, 18.29], [9.295, 3.774, 22.509], [5.226, 5.318, 20.748], [1.346, 5.688, 18.998], [7.884, 7.022, 18.855], [9.339, 3.893, 20.279], [3.995, 2.026, 24.477], [6.496, 6.829, 14.53], [0.042, 0.273, 24.094], [4.048, 0.277, 22.513], [9.243, 2.026, 24.468], [2.632, 2.026, 22.998], [7.879, 5.523, 22.985], [9.242, 5.529, 24.464], [6.438, 9.019, 24.514], [2.822, 2.057, 20.938], [1.186, 2.024, 24.521], [5.293, 0.27, 24.098], [4.045, 3.773, 22.514], [8.732, 9.087, 20.779], [10.378, 7.378, 18.647], [6.764, 3.771, 22.706], [3.868, 7.166, 20.366], [5.292, 7.271, 24.091], [0.036, 5.568, 20.562], [5.293, 3.772, 24.099], [7.881, 2.023, 22.991], [7.986, 5.562, 20.871], [2.729, 5.482, 20.813], [1.515, 3.774, 22.708], [6.213, 5.14, 15.871], [10.319, 8.238, 15.518], [9.292, 7.273, 22.502], [6.765, 0.272, 22.704], [0.83, 2.936, 15.968], [3.76, 6.264, 11.549], [6.961, 1.921, 19.11], [0.04, 3.774, 24.097], [4.892, 8.386, 17.36], [2.629, 5.526, 22.991], [1.184, 5.526, 24.515], [9.296, 0.278, 22.506], [2.58, 7.197, 18.918], [4.043, 7.271, 22.507], [6.438, 2.02, 24.517], [3.35, 0.251, 20.034], [8.154, 2.021, 20.862], [0.08, 2.343, 20.196], [9.62, 0.418, 20.353], [5.237, 2.006, 20.045], [3.092, 1.646, 14.307], [3.842, 6.752, 16.739], [1.072, 0.156, 19.579], [0.04, 7.273, 24.089], [1.206, 5.622, 16.858], [1.512, 7.274, 22.697], [3.995, 9.022, 24.464], [7.879, 9.022, 22.983], [6.524, 5.548, 19.327], [5.341, 7.159, 18.973], [6.763, 7.273, 22.696], [1.187, 9.02, 24.514], [9.244, 7.189, 20.346], [9.244, 9.024, 24.459], [3.993, 5.526, 24.469], [7.666, 3.79, 19.0], [8.893, 7.954, 17.145], [8.547, 3.057, 15.713], [6.296, 2.189, 17.109], [1.359, 3.41, 13.032], [5.029, 1.167, 12.589], [3.514, 4.035, 15.893], [7.374, 1.548, 15.257], [8.425, 0.571, 18.751], [8.47, 5.041, 10.558], [5.556, 2.563, 14.75], [0.06, 5.156, 14.5], [1.114, 0.118, 15.827], [6.632, 7.974, 16.357], [4.596, 9.694, 18.836], [4.627, 7.346, 14.337], [1.049, 1.787, 14.341], [5.069, 4.277, 18.385], [7.224, 8.289, 13.311], [1.262, 2.044, 18.336], [8.704, 6.155, 16.294], [2.322, 3.828, 18.925], [5.227, 3.808, 16.565], [10.173, 4.276, 18.335], [2.608, 5.909, 15.428], [5.072, 4.889, 11.572]]}, "structure_after_r2SCAN": {"cell_angstrom": [10.5, 10.5, 30.0], "elements": "O O Si O O O O Si Si O O Si O O O Si O O Si Si Si O O Si O O O Si O O Si Si O O O O O Si Si O O O Si Si O O Si O O Si O O O O O O O O O Si O Si Si O O O O Si Si O O Si Hf O O O Hf Hf O O O Hf O Hf O Hf Hf O O Hf Hf O O O O Hf O O O O Hf Hf O Hf Hf O O O O O O O O O Hf Hf Hf Hf O O O O O Hf O O Hf O O O O Hf O O O Hf Hf O O O Hf O O O Po O O O O O Po O Po O O O O O O Po O O Po O O Ta O Po Ta", "tags": "1000101110101100011011011111001100111011010100010001010111100101000010001122121211112122222221222112121221121122111212221221111111121222112212211111111111111111111111111", "positions_angstrom": [[9.374, 2.249, 11.049], [0.514, 7.755, 8.277], [7.578, 5.099, 6.316], [5.448, 2.96, 7.67], [3.987, 3.697, 12.582], [6.96, 9.418, 6.099], [9.492, 4.589, 12.247], [7.834, 2.159, 11.714], [2.552, 0.628, 9.645], [1.35, 4.02, 5.731], [0.668, 9.603, 13.514], [0.034, 3.964, 6.716], [1.235, 1.597, 9.696], [4.25, 9.386, 12.945], [3.249, 5.728, 5.962], [6.077, 6.374, 8.569], [7.47, 6.648, 5.742], [9.885, 6.349, 9.982], [10.273, 1.154, 10.254], [3.808, 7.034, 6.726], [4.273, 2.37, 13.411], [6.998, 3.538, 11.495], [5.039, 7.69, 5.897], [4.173, 8.844, 14.453], [9.62, 8.194, 12.076], [8.013, 1.696, 13.252], [7.18, 1.011, 10.835], [8.022, 8.094, 11.92], [6.71, 7.757, 8.003], [0.316, 5.029, 7.907], [6.691, 10.257, 9.993], [1.098, 9.184, 15.057], [4.504, 6.445, 8.1], [2.979, 3.756, 7.803], [0.082, 10.36, 11.146], [2.872, 0.294, 11.203], [1.4, 5.806, 12.319], [4.164, 3.02, 8.627], [0.446, 4.667, 12.938], [4.779, 9.727, 15.644], [4.05, 3.232, 5.479], [1.958, 6.118, 9.721], [5.555, 2.891, 6.064], [0.451, 9.047, 12.006], [9.461, 0.794, 8.91], [3.743, 1.508, 9.035], [9.966, 0.881, 7.38], [5.18, 9.92, 10.491], [0.534, 10.145, 7.068], [2.902, 4.169, 6.211], [2.411, 9.718, 8.807], [7.558, 8.986, 10.601], [6.595, 4.036, 5.551], [6.138, 5.946, 10.104], [0.008, 2.388, 7.104], [2.581, 8.598, 14.742], [7.827, 6.509, 11.732], [5.991, 5.415, 13.116], [1.708, 8.185, 11.431], [0.559, 6.25, 8.918], [9.084, 4.483, 6.15], [4.346, 10.444, 11.768], [1.488, 8.949, 7.721], [4.509, 3.842, 9.974], [8.576, 0.774, 6.57], [6.12, 1.372, 5.888], [6.996, 5.216, 7.851], [7.029, 0.372, 6.825], [2.226, 6.64, 11.236], [2.605, 8.134, 6.835], [6.599, 0.377, 8.449], [6.583, 7.89, 6.378], [9.821, 4.318, 16.163], [2.96, 8.728, 20.622], [6.072, 5.177, 24.322], [1.153, -0.071, 22.516], [3.542, 3.39, 20.165], [2.264, 8.676, 22.798], [2.685, 0.442, 18.418], [8.93, 3.427, 22.317], [4.872, 5.072, 20.469], [1.039, 5.179, 18.979], [7.735, 6.604, 18.497], [8.908, 3.469, 20.049], [3.63, 1.679, 24.286], [6.628, 6.708, 14.569], [-0.322, -0.075, 23.903], [3.683, -0.071, 22.322], [8.878, 1.678, 24.277], [2.267, 1.678, 22.807], [7.514, 5.176, 22.794], [8.877, 5.181, 24.273], [6.074, 8.672, 24.322], [2.472, 1.659, 20.748], [0.821, 1.677, 24.33], [4.929, -0.077, 23.907], [3.68, 3.426, 22.323], [8.182, 8.68, 20.582], [10.179, 7.04, 18.603], [6.399, 3.424, 22.515], [3.599, 6.82, 20.179], [4.927, 6.924, 23.9], [-0.373, 5.13, 20.459], [4.928, 3.425, 23.908], [7.516, 1.676, 22.8], [7.583, 5.248, 20.638], [2.366, 5.09, 20.71], [1.15, 3.427, 22.516], [6.095, 5.205, 16.128], [10.825, 7.957, 15.742], [8.928, 6.925, 22.311], [6.4, -0.075, 22.512], [0.579, 2.738, 15.805], [3.795, 6.347, 11.524], [6.429, 1.504, 18.836], [-0.325, 3.426, 23.905], [5.109, 8.513, 17.338], [2.264, 5.178, 22.8], [0.82, 5.179, 24.324], [8.932, -0.07, 22.315], [2.289, 6.675, 18.81], [3.678, 6.924, 22.316], [6.073, 1.673, 24.326], [3.667, 0.081, 20.101], [7.695, 1.641, 20.614], [-0.336, 1.879, 19.94], [8.986, 0.013, 20.084], [4.902, 1.814, 20.078], [3.052, 1.692, 14.242], [3.659, 7.242, 16.759], [0.081, -0.453, 18.984], [-0.325, 6.926, 23.897], [1.033, 5.358, 16.887], [1.147, 6.927, 22.505], [3.63, 8.674, 24.272], [7.514, 8.675, 22.792], [6.211, 5.278, 19.052], [5.184, 7.148, 18.929], [6.398, 6.926, 22.505], [0.822, 8.673, 24.322], [8.914, 6.794, 20.199], [8.879, 8.677, 24.268], [3.628, 5.179, 24.278], [7.216, 3.448, 18.822], [8.94, 7.685, 17.08], [8.251, 3.049, 15.637], [5.915, 2.043, 16.872], [1.164, 3.233, 12.79], [4.982, 1.276, 12.452], [3.376, 4.372, 15.587], [7.126, 1.534, 15.15], [7.919, 0.262, 18.388], [8.449, 5.039, 10.602], [5.468, 2.723, 14.534], [0.241, 5.058, 14.468], [1.039, 0.102, 15.805], [6.73, 7.963, 16.327], [5.16, 10.038, 18.712], [4.798, 7.357, 14.394], [1.021, 1.685, 14.175], [4.631, 4.02, 18.2], [7.321, 8.261, 13.38], [0.913, 1.352, 18.265], [8.65, 6.104, 15.845], [2.014, 3.366, 18.793], [4.968, 3.813, 16.369], [9.788, 3.993, 18.169], [2.344, 6.256, 15.596], [5.061, 4.927, 11.554]]}, "run_times": ["melt and quench of 2 cells with the learned potential PET-MAD, 64 runs (169 atoms): 2,143 to 4,948 s each on 4 vCPUs (AMD EPYC, Intel Xeon).", "r²SCAN relaxation, 128 runs (169 atoms): 543 to 2,041 s each on 16 vCPUs (AMD EPYC, Intel Xeon).", "HSE06 single point, 4 runs (169 atoms): 779 to 1,603 s each on 16 vCPUs (AMD EPYC)."]}